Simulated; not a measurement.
{"formula": "Sc4Ag3Ga", "space_group": "P4/mmm", "property": "optical response and colour of a metal", "method": {"name": "r²SCAN", "program": "dft", "known_error": "In our tests on 21 metals, its reflectance near 633 nm missed the measured one by 4 percentage points in the median, but by 19 to 28 in copper, TiN and AuAl₂, and in an earlier test by 38 in VN."}, "notes": ["The spectrum is that of independent particles, without local fields or spin–orbit coupling. The free electrons' damping isn't calculated, but taken as 0.1 eV. The transitions between bands are smeared by 0.1 eV, and their lifetimes, which would smooth peaks and dips, are left out.", "A reflectance is a flat surface's at normal incidence, and the colour is that of its mirror reflection in daylight. They and ε are means over polarisations. The film is free-standing and has that mean ε, and the sunlight is AM1.5G. The sphere is far smaller than the wavelength, and a value for a range is a mean over photon energy.", "r²SCAN puts the filled d bands of Ag too high, so any transitions from them begin too low, in a true metal by some tenths of an eV.", "The lowest plasmon is taken as the first energy at which ε₁ rises through zero with an ε₂ under 2, or under 5 if that zero is sharp. The strongest peak of energy loss can lie far higher. Over 8 eV ε₁ often grazes zero, so the plasmon can be many eV wide, and another zero could have counted. Its energy hasn't been tested against measurement."], "structure": {"cell": {"a": 3.401, "c": 13.569}, "sites": [["Sc", "2g", 0, 0, 0.1263], ["Sc", "2g", 0, 0, 0.379], ["Ag", "1c", 0.5, 0.5, 0], ["Ag", "2h", 0.5, 0.5, 0.2539], ["Ga", "1d", 0.5, 0.5, 0.5]], "relaxed_in": "r²SCAN", "starting_structure": "a calculated one from the Alexandria database"}, "values": {"unscreened_plasma_energy_of_free_electrons_eV": 4.05, "least_unscreened_plasma_energy_over_polarisations_eV": 3.21, "polarisation_of_plasmon_and_onset": "across c", "lowest_plasmon_eV": 11.85, "interband_onset_eV": null, "reflectance_percent": {"450 nm": 41, "550 nm": 41, "633 nm": 50, "650 nm": 52}, "permittivity_at_633_nm": {"ε1": -3.0, "ε2": 11}, "interband_ε2": {"0.5 eV": 67, "0.75 eV": 25, "1 eV": 19, "1.25 eV": 17, "1.5 eV": 15, "2 eV": 10, "3 eV": 9.1, "5 eV": 8.0}, "plasmonic_quality_−ε1/ε2_at_633_nm": 0.27, "colour_CIELAB": {"L*": 72, "a*": 5, "b*": 2, "C*": 6}, "sunlight_absorbed_by_an_opaque_piece_percent": 44, "daylight_through_a_10_nm_film_percent": 40, "width_of_hyperbolic_range_eV": 0.0, "absorption_of_a_small_sphere_in_water_um2_per_um3": {"400 to 700 nm": 23, "700 to 1350 nm": 8.2}, "mean_interband_ε2_from_800_to_2500_nm": 24}, "ground_state": {"method": "r²SCAN", "program": "dft", "energy_above_hull_meV_per_atom": 19, "magnetic_order": "none"}, "notes_on_the_results": {"notes": ["The free electrons' plasma energy is 4.05 eV (4.4 across c and 3.2 along c). The plasmon is given for light polarised across c, where the crystal conducts best. That polarisation's ε₁ first rises through zero at 2.26 eV, but with an ε₂ of 9.7 that is too damped to count as a plasmon. The lowest zero that is sharp, or has little loss, is the plasmon at 11.85 eV.", "Up to 8 eV, the mean ε₂ of the transitions between bands has a local peak of 11 at 6.4 eV. For light polarised across c, the ε₂ of the transitions between bands is already over 1 at 0.3 eV, the lowest energy that is looked at, so no onset is given. A clear window, in which it stays under 1 just above the plasmon, is looked for only where the plasmon lies under 5 eV.", "At 633 nm, depending on the polarisation, it reflects 52% across c and 47% along c, a contrast of 5 points.", "The absorption of a small sphere of it in water has no strong, clear peak between 0.5 and 5 eV, but rises to 52 μm² per μm³ by 5 eV. The sphere's plasmon needs ε₁ near −3.5 and a small ε₂.", "From 3.06 eV to 3.35 eV, ε₁ is negative for one polarisation and positive for another, and that is the widest of several such stretches. But to count as hyperbolic it has to be larger in size than ε₂ in both, and no such range is 0.05 eV wide. Within that stretch it comes nearest at 3.20 eV, where ε is −0.62 + 8.5i across c and 1.4 + 9.7i along c."]}, "run_times": {"this_property": ["r²SCAN single point with independent-particle optics (8 atoms, 392 k-points, 66 empty bands): 18 min on 4 vCPUs (AMD EPYC)."]}}